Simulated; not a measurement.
{"formula": "C17H14N2O", "space_group": "P-1", "property": "spin–orbit splittings at the band edges", "method": {"name": "r²SCAN with spin–orbit coupling", "program": "dft", "known_error": "In our tests on 11 semiconductors with no atom heavier than tellurium, r²SCAN's split-off energies were typically 5% under the measured ones (in Carrier and Wei, arXiv:cond-mat/0403409), while its gaps are usually too narrow, and its spin splittings have had only one test against measurement (Sakano et al., arXiv:1205.3005)."}, "notes": ["The bands, and so the gap, were made self-consistent with spin–orbit coupling, with no atom moved.", "The crystal has an inversion, which with time reversal keeps every level twofold, so no band's spins are split.", "Coordinates of k are in the reciprocal axes of the conventional cell.", "The remaining notes are on the crystal's structure and ground state.", "In a crystal of molecules, the gap in r²SCAN+rVV10 was typically 35 to 45% narrower than by G₀W₀ in our tests."], "values": {"r²SCAN_gap_without_the_coupling_eV": 3.4, "r²SCAN_gap_with_the_coupling_eV": 3.4, "valence_top_at": "near k = (0, 0.5, −0.17)", "conduction_bottom_at": "near k = (0.25, 0.17, 0)", "valence_spin_splitting_meV": 0, "valence_spin_splitting_coefficient_α_eV_Å": 0, "conduction_spin_splitting_meV": 0, "conduction_spin_splitting_coefficient_α_eV_Å": 0}, "structure": {"cell": {"a": 7.586, "b": 9.4, "c": 9.575, "alpha": 94.69, "beta": 96.58, "gamma": 106.46}, "sites": [["C", "2i", 0.0107, 0.4332, 0.2062], ["C", "2i", 0.0397, 0.5392, 0.323], ["C", "2i", 0.071, 0.3061, 0.0141], ["C", "2i", 0.1022, 0.7717, 0.9548], ["C", "2i", 0.1448, 0.4377, 0.1148], ["C", "2i", 0.1419, 0.2025, 0.4749], ["C", "2i", 0.1574, 0.2592, 0.9053], ["C", "2i", 0.2072, 0.6524, 0.347], ["C", "2i", 0.2354, 0.9092, 0.0334], ["C", "2i", 0.2954, 0.7423, 0.7677], ["C", "2i", 0.3103, 0.5543, 0.1388], ["C", "2i", 0.3424, 0.8848, 0.7243], ["C", "2i", 0.3407, 0.66, 0.2557], ["C", "2i", 0.3999, 0.6464, 0.7384], ["C", "2i", 0.3988, 0.1648, 0.3741], ["C", "2i", 0.4483, 0.3086, 0.3338], ["C", "2i", 0.4955, 0.9309, 0.6556], ["H", "2i", 0.0639, 0.4672, 0.6069], ["H", "2i", 0.0341, 0.1384, 0.53], ["H", "2i", 0.0798, 0.2344, 0.3781], ["H", "2i", 0.1939, 0.9298, 0.1365], ["H", "2i", 0.2255, 0.3024, 0.5449], ["H", "2i", 0.2351, 0.736, 0.4382], ["H", "2i", 0.2429, 1.0075, 0.978], ["H", "2i", 0.2605, 0.96, 0.7436], ["H", "2i", 0.375, 0.8969, 0.0501], ["H", "2i", 0.3633, 0.5355, 0.7718], ["H", "2i", 0.37, 0.3857, 0.3558], ["H", "2i", 0.4152, 0.5615, 0.0694], ["H", "2i", 0.4715, 0.748, 0.2763], ["H", "2i", 0.4649, 0.9585, 0.3772], ["O", "2i", 0.2523, 0.1077, 0.4422], ["N", "2i", 0.1382, 0.6946, 0.8389], ["N", "2i", 0.2322, 0.2189, 0.8176]], "relaxed_in": "r²SCAN+rVV10", "starting_structure": "a measured one from the Crystallography Open Database"}, "ground_state": {"method": "r²SCAN+rVV10", "program": "dft", "energy_above_hull_meV_per_atom": 205, "magnetic_order": "none"}, "notes_on_the_results": {"notes": ["Without the coupling, neither edge is a threefold level that lies clear of the other bands, so no split-off energy is given."]}, "run_times": {"this_property": ["r²SCAN single point, 2 runs (68 atoms): 12 s (18 k-points) and 39 s (72 k-points) on 16 vCPUs (Intel Xeon).", "r²SCAN single point with band energies, 3 runs (68 atoms, 18 k-points): from 17 s (bands at 15 k-points) to 38 s (bands at 78 k-points) on 16 vCPUs (Intel Xeon), summing to 75 s.", "r²SCAN+SOC single point with band energies (68 atoms, 18 k-points, with a search for the band edges over many further k-points): 41 s on 16 vCPUs (Intel Xeon).", "Together these used 45 vCPU-minutes."]}}